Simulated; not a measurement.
{"formula": "Cu3Mg3(AsO4)4", "space_group": "P2_1/c", "property": "refractive index and optical absorption", "method": {"name": "r²SCAN by independent particles, moved to HSE06's gap, without excitons, local fields, phonons or spin–orbit coupling", "program": "dft", "known_error": "We have no test on magnets, and in our tests on 54 other crystals with direct gaps over 1.2 eV, it missed the refractive index measured below the gap by 3% on average."}, "notes": ["The onsets share the error of HSE06's gap. In our tests on nine magnetic oxides of copper, HSE06's gap was always wider than the measured one, by 1.4 eV on average.", "Coordinates of k are in the reciprocal axes of the conventional cell.", "The remaining notes are on the crystal's structure and ground state.", "r²SCAN can choose the wrong magnetic order, or give one to a crystal that really has none."], "caution": "Some of these results are doubtful; see the notes after them.", "values": {"refractive_index_at_long_wavelengths": 1.77, "electronic_permittivity": 3.13, "refractive_index_at_589_nm": 1.8, "refractive_index_at_589_nm_by_polarisation": {"at 10° from a": 1.74, "along b": 1.8, "at 12° from c": 1.85}, "birefringence_at_long_wavelengths": 0.097, "birefringence_at_589_nm": 0.112, "abbe_number": 31, "onset_of_direct_absorption_at_1_per_μm_eV": 3.82, "onset_above_band_gap_eV": 0.14, "onset_of_direct_absorption_at_10_per_μm_eV": 3.96, "direct_absorption_at_589_nm_per_μm": 0, "efficiency_of_an_ideal_solar_cell_0.5_μm_thick_by_direct_absorption_percent": 0.2}, "structure": {"cell": {"a": 8.538, "b": 5.064, "c": 15.556, "beta": 112.03}, "sites": [["Cu", "2a", 0, 0, 0], ["Cu", "4e", 0.2973, 0.0022, 0.6231], ["Mg", "2d", 0.5, 0, 0.5], ["Mg", "4e", 0.1861, 0.5446, 0.7096], ["As", "4e", 0.085, 0.4983, 0.899], ["As", "4e", 0.4636, 0.5122, 0.3503], ["O", "4e", -0.0023, 0.195, 0.1052], ["O", "4e", 0.0697, 0.7089, 0.089], ["O", "4e", 0.1028, 0.0899, 0.3015], ["O", "4e", 0.2579, 0.068, 0.494], ["O", "4e", 0.3117, 0.5954, 0.2444], ["O", "4e", 0.3464, 0.109, 0.1536], ["O", "4e", 0.4069, 0.6805, 0.4245], ["O", "4e", 0.4775, 0.1831, 0.3693]], "relaxed_in": "r²SCAN", "starting_structure": "a calculated one from the Materials Project"}, "ground_state": {"method": "r²SCAN", "program": "dft", "energy_above_hull_meV_per_atom": 15, "magnetic_order": "ferrimagnetic", "kind_of_order_is_decided_in_this_method": false}, "notes_on_the_results": {"notes": ["Every transition is moved up by 2.32 eV, which makes the least direct gap 3.81 eV, as in HSE06. The band gap in HSE06 is 3.68 eV, and without phonons nothing is absorbed between the two.", "The transition across r²SCAN's least direct gap, at a point near k = (0.34, 0.46, 0.19), is forbidden or nearly so: its Kane energy 2|p|²/m is under 0.01 eV. No transition at that point up to 3.0 eV higher has a mean Kane energy of 1 eV.", "The polarisations' onsets lie close together: their spread, from where one reaches 1 per μm to where all do, is 0.04 eV.", "Up to 11 eV, the mean ε₂, smoothed by 0.1 eV, has peaks of 0.72 at 4.0 eV, 0.99 at 4.7 eV, 1.0 at 5.6 eV and 2.0 at 9.6 eV.", "The shift exceeds the gap that it corrects, so the strength of the absorption near the edge is uncertain. Where that absorption is strong, the index is uncertain too, even at long wavelengths. In a magnet one shift for all transitions is crude, and those within an ion's own shell, which colour many such crystals, are missing. Local fields, which are strong in a molecule or a molecular ion, would lower the index most along its bonds, and can halve the birefringence.", "The remaining notes are on the crystal's structure and ground state.", "The magnetic order is undecided, since the lowest states are too close to rank with confidence.", "The gap depends on the order: in r²SCAN and on the same k-points, another state, with opposed spins and no net moment, has a gap that is 0.20 eV wider.", "Without a U, the gap in r²SCAN of a compound with moments on an open d shell can be several times too narrow."]}, "run_times": {"this_property": ["HSE06 single point with band energies (52 atoms, 12 k-points, bands at 7 k-points, spin-polarised): 3.8 min on 32 vCPUs (Intel Xeon).", "r²SCAN single point with independent-particle optics (52 atoms, 64 k-points, 385 bands, k·p interpolation between the k-points, spin-polarised): 5.2 min on 16 vCPUs (Intel Xeon).", "r²SCAN single point with independent-particle optics (52 atoms, 64 k-points, 1 k-point for the optics, 64 empty bands, spin-polarised): 4.6 min on 16 vCPUs (Intel Xeon).", "Together these used 4.6 vCPU-hours."]}}